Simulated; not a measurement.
{"formula": "Ho2OsB6", "space_group": "Pbam", "property": "orbital make-up of the electronic states", "method": {"name": "r²SCAN, with Löwdin's projections of the states", "program": "our DFT code", "known_error": "In our tests on 61 crystals, our DFT code and VASP agreed within 0.05 eV on a centre and 1 point on a share nine times in ten, but another choice of orbitals often changes a share by 10 to 60% of itself, and typically moves a centre by 0.1 eV, or by 0.3 for an early metal's d and 0.7 for a metal's p."}, "notes": ["Our DFT code projects the states on free atoms' orbitals, made orthogonal by Löwdin's method, and our own script averages over energy, so counts and shares are approximate.", "A shell's centre is the mean energy of the middle 80% of its filled states, over all its element's atoms, and its marks are the means around their 10% and 90% points. Its count includes its share of the bonds, so a formally empty shell has one too.", "Energies are from the Fermi level, and states are counted down to −12 eV, or −17 for Ho 5d and B 2p. A shell may have gaps between its marks, so its centre is a mean and needn't be a level. Weight in a distant band can pull a mark far out, and the centre too.", "Densities of states are of both spins, and are converged to about 5%, except beside narrow peaks and in dips. Those at the Fermi level are averaged over about 0.1 eV, so beside a steep edge they take in its tail.", "The rest of the states lies in shells that aren't named, such as most elements' outer s, or in no orbital, as between the atoms. Most metals' empty p shells aren't projected on, so their neighbours' counts and shares take in part of that weight.", "The d shell of Ho is wide enough to take in part of the neighbours' states, so its weight in the filled states and at the Fermi level can be too high.", "These states are calculated without spin–orbit coupling, which would split Os 5d.", "The remaining notes are on the crystal's structure and ground state.", "Ho is calculated as trivalent, with its 4f electrons held in the core, so their moment and levels are left out. Its PAW file is pslibrary's, regenerated with an added f projector that was set by agreement with VASP.", "The ground state's values with spin–orbit coupling are our DFT code's without it, plus the changes that VASP finds in r²SCAN, since our DFT code can't add it with our PAW files that hold 4f electrons in the core."], "values": {"filled_shells": {"Ho 5d": {"electrons_per_atom": 2.1, "centre_eV": -4.29, "lower_mark_eV": -9.8, "upper_mark_eV": -1.3}, "Os 5d": {"electrons_per_atom": 6.7, "centre_eV": -3.69, "lower_mark_eV": -7.3, "upper_mark_eV": -1.6}, "B 2p": {"electrons_per_atom": 2.5, "centre_eV": -4.65, "lower_mark_eV": -9.4, "upper_mark_eV": -1.8}}, "states_at_the_fermi_level_per_eV_per_atom": 0.068, "mean_states_per_eV_per_atom_in_ranges_from_the_fermi_level": {"−1.5 to 0 eV": 0.16, "−0.3 to 0 eV": 0.064, "0 to 0.3 eV": 0.098, "0 to 1.5 eV": 0.21}, "shares_at_the_fermi_level_percent": {"Ho 5d": 49, "B 2p": 29, "Os 5d": 17, "the rest": 5}, "states_at_the_fermi_level_per_eV_per_atom_of_its_element": {"Ho 5d": 0.15, "Os 5d": 0.1, "B 2p": 0.029}}, "structure": {"cell": {"a": 9.107, "b": 11.473, "c": 3.638}, "sites": [["Ho", "4g", 0.056, 0.1265, 0], ["Ho", "4g", 0.1783, 0.4139, 0], ["Os", "4g", 0.1373, 0.6786, 0], ["B", "4h", 0.017, 0.2869, 0.5], ["B", "4h", 0.0535, 0.5671, 0.5], ["B", "4h", 0.1103, 0.9694, 0.5], ["B", "4h", 0.1318, 0.8144, 0.5], ["B", "4h", 0.2094, 0.2331, 0.5], ["B", "4h", 0.2474, 0.5799, 0.5]], "relaxed_in": "r²SCAN", "starting_structure": "a calculated one from the Materials Project"}, "ground_state": {"method": "r²SCAN", "program": "our DFT code", "energy_above_hull_meV_per_atom": 0, "magnetic_order_without_4f_moments": "none"}, "notes_on_the_results": {"notes": ["Within 1.5 eV of the Fermi level the density of states, per eV and atom and averaged over about 0.1 eV, is highest (0.36) at −1.45 eV. Within 1.5 eV of the Fermi level it is lowest (0.063) at −0.10 eV."]}, "run_times": {"this_property": ["Our DFT code, r²SCAN single point with density of states (36 atoms, 120 k-points, 864-point k-mesh for the density of states): 1.9 min on 16 vCPUs (AMD EPYC)."]}}